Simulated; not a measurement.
{"formula": "Mg2Ir3Sn2", "space_group": "R-3m", "property": "plasma frequency and Fermi velocity", "method": {"name": "r²SCAN", "program": "The DFT code and BoltzTraP2 26.3.1", "known_error": "In our tests on 28 metals, its plasma frequencies missed the measured ones by 13% in the median and were mostly too high, most of all in the magnets Fe and FeSn, at 1.7 and 2.6 times the measured."}, "notes": ["BoltzTraP2 interpolated the bands from 213 irreducible k-points. The sums over the Fermi surface are at 300 K, without spin–orbit coupling. The plasma frequency is Drude's, unscreened. All electrons are taken to have one mean free path λ, which isn't calculated. Correlations that make electrons heavier are left out."], "values": {"plasma_frequency_eV": 4.72, "rms_fermi_velocity_1e5_m_per_s": 5.37, "resistivity_times_mean_free_path_1e-16_ohm_m2": 14.2, "lowest_plasma_frequency_eV": 2.61, "highest_plasma_frequency_eV": 5.48, "resistivity_times_mean_free_path_along_best_axis_1e-16_ohm_m2": 11.1, "resistivity_times_mean_free_path_along_worst_axis_1e-16_ohm_m2": 32.2}, "structure": {"cell": {"a": 4.511, "c": 21.096}, "sites": [["Mg", "6c", 0, 0, 0.1317], ["Ir", "3a", 0, 0, 0], ["Ir", "6c", 0, 0, 0.2606], ["Sn", "6c", 0, 0, 0.3913]], "relaxed_in": "r²SCAN", "starting_structure": "a calculated one from the Alexandria database"}, "ground_state": {"method": "r²SCAN", "program": "dft", "energy_above_hull_meV_per_atom": 47, "magnetic_order": "none"}, "notes_on_the_results": {"notes": ["The plasma frequency is 5.48 eV in the ab plane and 2.61 along c, with a root mean square of 4.72. On their own k-mesh, these sums have 0.52 states per eV and atom at the Fermi level.", "The resistivity times λ is 11.1 × 10⁻¹⁶ Ω m² in the ab plane and 32.2 along c, with a harmonic mean of 14.2."]}, "run_times": {"this_property": ["r²SCAN single point with band energies, 2 runs (7 atoms, 392 k-points): 15 s (bands at 80 k-points) and 21 s (bands at 213 k-points) on 4 vCPUs (AMD EPYC).", "r²SCAN single point with band energies (7 atoms, 392 k-points, bands at 320 k-points): 11 s on 16 vCPUs (AMD EPYC).", "BoltzTraP2, band interpolation and Boltzmann transport, 2 runs (7 atoms, 4 bands): 6 s (80 irreducible k-points) and 7 s (213 irreducible k-points) on 4 vCPUs (AMD EPYC).", "Together these used 6.2 vCPU-minutes."]}}